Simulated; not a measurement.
{"title": "A matched pair for the selective deposition of Ru: RuCpEt(CO)₂, with no inhibitor, on Ru(0001) and on AlN", "precursor": "RuCpEt(CO)₂ [dicarbonyl(cyclopentadienyl)(ethyl)ruthenium]", "co-reactant": "H₂ [hydrogen]", "series": ["Selective deposition: each precursor, with no inhibitor, on two surfaces. The first is bare Ru(0001), and the second is AlN(0001), with NH₂ on three in four of the top Al atoms and NH₃ on the rest", "Selective deposition: RuCpEt(CO)₂ [dicarbonyl(cyclopentadienyl)(ethyl)ruthenium], with no inhibitor, on two surfaces. The first is bare Ru(0001), and the second is each member in turn"], "method": "Plane-wave PAW DFT, on periodic slabs. Learned potentials quenched any glass and proposed the poses and paths, and r²SCAN+rVV10 refined the lowest, so it gives the structures, bond lengths and charges. The other functionals' energies are single points on those structures, with hybrids only where the slab has a gap. A lower pose or path may exist, and only a few sorts of first reaction were searched.", "known_errors": "Such calculations failed our test of whether they predict a measured selectivity. A kinetic rule, which we fixed beforehand, turned their energies into a call of growth on one surface, on the other, or with no selectivity. It was right for 22 of 50 published cases (44%), where always saying “no selectivity” is right for 25. Of the 25 selective cases it got 6 and had 3 backwards, and it called 9 of the other 25 selective. Where all the functionals agreed it was right for 19 of 38. On 24 further cases it got 11, as does that same guess. This tests the slabs, the energies and that rule together, and says nothing of any one energy's accuracy. The simpler comparisons of rates that are given here weren't tested themselves, and neither they nor the methods' agreement should be read as a forecast of whether or where a film grows. Each surface is one small, ideal patch, which is taken to stay as it is. A rate is that of the most reactive site that was found, however scarce, so a face with few such sites can seem as reactive as one with many. Steps, grain boundaries, dirt, later reactions, the precursor's decomposition in the gas and the growth of nuclei are left out, so a ratio of first steps' rates isn't a film's selectivity. This method's transition states missed our check against measurements: r²SCAN+rVV10 put 18 of 19, mostly of small molecules on silicon and metals, lower against the gas than experiments do, and was off by 0.38 eV on average (76% of their mean size, or 3.7 decades in a rate at 250 °C), and rev-vdW-DF2 by 0.30 eV (59%). A second check judged r²SCAN+rVV10's mean errors by pass marks that we fixed beforehand. Its measurements are mostly of small molecules, and its desorptions mostly of weakly bound ones, near 200 K. The 55 free-energy barriers to desorption from metals were 22% off, mostly too high, which passes, but is no better than guessing one value for all (rev-vdW-DF2 was 30% off, mostly too low, and misses). Without Au and Ag r²SCAN+rVV10's error is 32%, which would miss. The 31 on bare oxides and graphite were 18% off, which passes (rev-vdW-DF2 was 29% off, and misses). The 20 prefactors of desorption were 1.5 decades off, mostly too high, which only just passes, but is no better than guessing one value for all. The 16 free-energy barriers to a first reaction on metals were 26% off, mostly too low, which misses (rev-vdW-DF2 was 26% off, mostly too low, and misses). The 14 free-energy barriers to a layer's decomposition on metals were 51% off, mostly too high, which misses, and is no better than guessing one value for all (rev-vdW-DF2 was 50% off, and misses). The worst was four times too high, in a perfect layer that left its fragments no free site, and 3 more layers gave no value. The 10 chances that a precursor reacts at a collision were 4.2 decades off, too high in 8, which misses, and is no better than guessing one value for all (rev-vdW-DF2 was 4.0 decades off, too high in 8, and misses). About half of those references are our estimates from the dose that saturates a face, whereas the calculation is for its best site. The 12 chances that H₂ or CH₄ reacts at a collision with a metal were 1.6 decades off, too high in 12, which passes (rev-vdW-DF2 was 1.0 decades off, too high in 10, and passes). The 43 full layers' densities were 27% off, which misses. On metals the outcome was right for 42 of 43 molecules that react on heating, and 18 of 27 that leave whole, which misses. Another 5 of its slowest cases hadn't ended. No rate was checked for a precursor of Mo, Ru or Hf, on a native oxide, or for any precursor on a layer.", "definitions": "Energies are electronic ones, in eV, with no zero-point term. A binding energy, a top and a reaction energy count from the surface and the molecule apart, and are negative where they lie lower. A reaction's top is its highest saddle, or what stands in for one, and its products may lie higher still. Its barrier is that top above the whole molecule's bound state, as it's given. No barrier was searched between that state and the gas or a path's start, so the desorption barrier is taken as the binding's size. A reaction's values are those of the site where its path was followed, and its product may lie lower at another. A table of the fastest reaction's rates takes each method's own fastest at each temperature. A star marks what is bound to the surface, and ·H a molecule or ligand that has taken up a hydrogen.", "rates": {"about": "Rates are by transition-state theory, from each named method's energies on r²SCAN+rVV10's structures, with a value for each temperature. The spread is the range of the methods' logarithms. rev-vdW-DF2 and optB88-vdW are close kin, so their agreement shows little. Gases are ideal, with their translation, rigid rotation, symmetry number and spin. Calculated vibrations are r²SCAN+rVV10's harmonic ones, of the whole molecule and of the surface's light atoms that it engages. A small imaginary one counts as real, and any under 50 cm⁻¹ is raised to that. Estimated vibrations come from a rule of ours, which turns a gas's rigid motions into soft vibrations and is fitted to calculated ones, so their prefactors are only typical ones. On 919 calculated states, most of them outside that fit, it misses the free energy's thermal part by 12% on average (about 13-fold in a rate at 280 °C), and by far more with bulky ligands, so it's shifted to match a like calculated state where there is one. Every site is taken to cover 0.2 nm², to match the calculated one, to ignore its neighbours and to trap each molecule that strikes it while it's empty. Desorption follows from that by detailed balance. “At once” marks a constant over kT/h, about 10¹³ s⁻¹, where this theory fails and no spread is given. A reaction's rate is how fast an unreacted site is converted for good, if that were its only reaction. A product can fall back until its by-product leaves, or until a further step uses it up, which is assumed to take a second. Only the time that a site spends unreacted is counted, so a rate can exceed that step's. An H atom that splits off an arriving molecule on a metal is assumed not to return. The rate includes the wait for a molecule, so it can't exceed the collisions, and methods that all reach that limit may still differ on the barrier. Tunnelling, other conformers and a weakly bound molecule's free gliding are left out, so the spread isn't the whole error. These are single steps on an ideal face, and not rates of growth.", "celsius": [150, 250, 350], "pressures_Pa": {"precursor": 10, "co-reactant": 100}}, "surfaces": {"Ru(0001)": {"is": "bare Ru(0001)", "work_function_eV": {"r²SCAN+rVV10": 5.15}}, "AlN": {"is": "AlN(0001), with NH₂ on three in four of the top Al atoms and NH₃ on the rest", "note": "The slab is undoped, so the field of the crystal's spontaneous polarisation isn't screened by carriers. Its lowest empty level lies at its back, which narrows its gap and can take an adsorbate's electron.", "slab's_band_edges_from_the_vacuum_eV": {"r²SCAN+rVV10": {"highest_filled": -5.23, "lowest_empty": -2.34}, "HSE06-D3(BJ)": {"highest_filled": -5.87, "lowest_empty": -2.4}}}}, "precursor_on_the_clean_surfaces": {"Ru(0001)": {"cell": "1.01 nm², 64 atoms before the gas, 3×3 k-points and 540 eV", "whole_molecule": {"held_by": "5 bonds between its C and the face's Ru, 2 bonds between its O and the face's Ru and 3 bonds between its Ru and the face's Ru", "shortest_distances_Å": {"its C to the face's Ru": 2.04, "its O to the face's Ru": 2.13, "its Ru to the face's Ru": 2.79}, "its_most_stretched_bond": "C–O, by 9%", "bader_charge_of_the_bound_molecule_e": -0.93, "binding_energy_eV": {"r²SCAN+rVV10": -3.23, "rev-vdW-DF2": -2.72, "optB88-vdW": -2.55, "spread": "0.68 eV (21%)"}, "vibrations": "calculated", "desorption": {"log10_prefactor_per_second_at_250_C": 19.8, "log10_rate_constant_per_second": {"r²SCAN+rVV10": [-18.4, -11.1, -6.1], "rev-vdW-DF2": [-12.3, -6.1, -2.0], "optB88-vdW": [-10.3, -4.5, -0.6], "spread": [8.1, 6.6, 5.5]}}}, "fastest_reaction_by_r²SCAN+rVV10_at_250_C": {"equation": "RuCpEt(CO)₂ → C₉H₉O₂Ru* + H*, by C–H scission", "doubts": ["Some of these results are doubtful; see the notes after them."], "sort": "scission of one of its C–H bonds", "lengths_at_its_top_Å": {"C–H, parting": 1.43}, "bader_charge_of_the_gas's_atoms_at_its_end_e": -1.42, "barrier_eV": {"r²SCAN+rVV10": 0.19, "rev-vdW-DF2": 0.19, "optB88-vdW": 0.32, "spread": "0.13 eV (68%)"}, "top_eV": {"r²SCAN+rVV10": -3.04, "rev-vdW-DF2": -2.52, "optB88-vdW": -2.23, "spread": "0.81 eV (27%)"}, "reaction_energy_eV": {"r²SCAN+rVV10": -3.64, "rev-vdW-DF2": -3.07, "optB88-vdW": -2.77, "spread": "0.87 eV (24%)"}, "vibrations": "calculated and estimated", "log10_prefactor_per_second_at_250_C": 12.9, "notes_on_the_results": {"doubts": ["Another proposed path, which might be lower, came to nothing in DFT."]}}, "log10_rate_of_the_fastest_reaction_per_site_per_second": {"r²SCAN+rVV10": [4.2, 4.2, 4.1], "rev-vdW-DF2": [4.2, 4.2, 4.1], "optB88-vdW": [4.2, 4.2, 4.1], "spread": [0.0, 0.0, 0.0]}, "other_reactions": [{"equation": "RuCpEt(CO)₂ → Ru(C₅H₅)Et(CO)* + CO*", "doubts": ["Some of these results are doubtful; see the notes after them."], "r²SCAN+rVV10": {"top_eV": -3.17, "reaction_energy_eV": -3.89}, "notes_on_the_results": {"doubts": ["Its reaction energy is that of a lower form of the product, to which no way was calculated."]}}]}, "AlN": {"cell": "1.00 nm², 144 atoms before the gas, 1×1 k-points and 540 eV", "whole_molecule": {"held_by": "no bond or hydrogen bond, going by distances", "shortest_distances_Å": {"its O to the face's H": 2.48}, "bader_charge_of_the_bound_molecule_e": -0.03, "binding_energy_eV": {"r²SCAN+rVV10": -0.66, "rev-vdW-DF2": -0.53, "optB88-vdW": -0.75, "HSE06-D3(BJ)": -0.65, "ωB97M-V": -0.71, "spread": "0.22 eV (33%)"}, "vibrations": "calculated", "desorption": {"log10_prefactor_per_second_at_250_C": 17.7, "log10_rate_constant_per_second": {"r²SCAN+rVV10": [11.2, 12.5, "at once"], "rev-vdW-DF2": [12.7, "at once", "at once"], "optB88-vdW": [10.1, 11.6, 12.6], "HSE06-D3(BJ)": [11.2, 12.5, "at once"], "ωB97M-V": [10.5, 11.9, 12.8], "spread": [2.6, null, null]}}}, "fastest_reaction_by_r²SCAN+rVV10_at_250_C": {"equation": "RuCpEt(CO)₂ → Ru(C₅H₅)Et(CO)* + CO", "doubts": ["Some of these results are doubtful; see the notes after them."], "sort": "loss of its CO to the gas", "lengths_at_its_top_Å": {"Ru–C, parting": 2.85, "Ru–N, forming": 3.21}, "barrier_eV": {"r²SCAN+rVV10": 2.24, "rev-vdW-DF2": 2.21, "optB88-vdW": 2.09, "HSE06-D3(BJ)": 2.18, "ωB97M-V": 1.95, "spread": "0.29 eV (13%)"}, "top_eV": {"r²SCAN+rVV10": 1.59, "rev-vdW-DF2": 1.68, "optB88-vdW": 1.35, "HSE06-D3(BJ)": 1.53, "ωB97M-V": 1.24, "spread": "0.44 eV (28%)"}, "reaction_energy_with_the_by_product_in_the_gas_eV": {"r²SCAN+rVV10": 1.28, "rev-vdW-DF2": 1.38, "optB88-vdW": 1.11, "HSE06-D3(BJ)": 1.16, "ωB97M-V": 0.82, "spread": "0.56 eV (44%)"}, "desorption_barrier_of_the_by_product_eV": {"r²SCAN+rVV10": 0.19, "rev-vdW-DF2": 0.18, "optB88-vdW": 0.25, "HSE06-D3(BJ)": 0.2, "ωB97M-V": 0.2, "spread": "0.07 eV (37%)"}, "vibrations": "calculated", "log10_prefactor_per_second_at_250_C": 13.8, "notes_on_the_results": {"doubts": ["Another proposed path, which might be lower, came to nothing in DFT."]}}, "log10_rate_of_the_fastest_reaction_per_site_per_second": {"r²SCAN+rVV10": [-19.4, -15.7, -13.1], "rev-vdW-DF2": [-20.4, -16.5, -13.9], "optB88-vdW": [-16.5, -13.4, -11.2], "HSE06-D3(BJ)": [-18.7, -15.1, -12.7], "ωB97M-V": [-15.2, -12.3, -10.3], "spread": [5.2, 4.2, 3.6]}, "other_reactions": [{"equation": "N–H* + RuCpEt(CO)₂ → N–Ru(C₅H₅)(CO)₂* + C₂H₆", "doubts": ["Some of these results are doubtful; see the notes after them."], "r²SCAN+rVV10": {"top_eV": 2.24, "reaction_energy_with_the_by_product_in_the_gas_eV": 0.46}, "notes_on_the_results": {"doubts": ["Another proposed path, which might be lower, came to nothing in DFT."]}}]}}, "co_reactant_on_the_clean_surface": {"Ru(0001)": {"cell": "1.01 nm², 64 atoms before the gas, 3×3 k-points and 510 eV", "doubts": ["Some of these results are doubtful; see the notes after them."], "whole_molecule": {"held_by": "2 bonds between its H and the face's Ru", "shortest_distances_Å": {"its H to the face's Ru": 1.7}, "its_most_stretched_bond": "H–H, by 28%", "bader_charge_of_the_bound_molecule_e": -0.07, "binding_energy_eV": {"r²SCAN+rVV10": -0.68, "rev-vdW-DF2": -0.51, "optB88-vdW": -0.43, "spread": "0.25 eV (37%)"}, "vibrations": "calculated", "desorption": {"log10_prefactor_per_second_at_250_C": 14.7, "log10_rate_constant_per_second": {"r²SCAN+rVV10": [7.1, 8.5, 9.5], "rev-vdW-DF2": [9.1, 10.2, 10.9], "optB88-vdW": [10.1, 11.0, 11.6], "spread": [3.0, 2.5, 2.1]}}}, "fastest_reaction_by_r²SCAN+rVV10_at_250_C": {"equation": "H₂ → H* + H*", "doubts": ["Some of these results are doubtful; see the notes after them."], "sort": "scission of its H–H bond", "lengths_at_its_top_Å": {"H–H, parting": 1.17}, "bader_charge_of_the_gas's_atoms_at_its_end_e": -0.56, "barrier_eV": {"r²SCAN+rVV10": 0.02, "rev-vdW-DF2": 0.03, "optB88-vdW": 0.04, "spread": "0.02 eV"}, "top_eV": {"r²SCAN+rVV10": -0.66, "rev-vdW-DF2": -0.48, "optB88-vdW": -0.38, "spread": "0.28 eV (42%)"}, "reaction_energy_eV": {"r²SCAN+rVV10": -1.38, "rev-vdW-DF2": -1.17, "optB88-vdW": -1.04, "spread": "0.34 eV (25%)"}, "vibrations": "calculated", "notes_on_the_results": {"doubts": ["By r²SCAN+rVV10 at 250 °C its H could return within a second, so its rate holds only if that H is carried off."]}}, "log10_rate_of_the_fastest_reaction_per_site_per_second": {"r²SCAN+rVV10": [6.3, 6.2, 6.2], "rev-vdW-DF2": [6.3, 6.2, 6.2], "optB88-vdW": [6.3, 6.2, 6.2], "spread": [0.0, 0.0, 0.0]}, "notes_on_the_results": {"doubts": ["The bound molecule has a bond far longer than in the gas (H–H, by 28%), so it's only loosely called whole."]}}}, "co_reactant_on_what_the_precursor_leaves_at_250_C": {"AlN": {"the_fragment": "It's the product of RuCpEt(CO)₂ → Ru(C₅H₅)Et(CO)* + CO. The fragment is taken as given. By r²SCAN+rVV10 at 250 °C and 10 Pa it forms at 10^-15.7 s⁻¹ for each site. That first reaction has doubts of its own. An atom that is called the face's may be the fragment's.", "cell": "1.00 nm², 164 atoms before the gas, 1×1 k-points and 540 eV", "doubts": ["Some of these results are doubtful; see the notes after them."], "whole_molecule": {"held_by": "no bond or hydrogen bond, going by distances", "shortest_distances_Å": {"its H to the face's O": 2.94}, "bader_charge_of_the_bound_molecule_e": 0.0, "binding_energy_eV": {"r²SCAN+rVV10": -0.09, "rev-vdW-DF2": -0.1, "optB88-vdW": -0.13, "HSE06-D3(BJ)": -0.1, "ωB97M-V": -0.1, "spread": "0.04 eV"}, "vibrations": "calculated", "desorption": {"log10_prefactor_per_second_at_250_C": 12.3, "log10_rate_constant_per_second": {"r²SCAN+rVV10": [12.3, 12.4, 12.3], "rev-vdW-DF2": [12.2, 12.2, 12.2], "optB88-vdW": [11.8, 11.9, 12.0], "HSE06-D3(BJ)": [12.2, 12.2, 12.2], "ωB97M-V": [12.2, 12.2, 12.2], "spread": [0.5, 0.5, 0.3]}}}, "fastest_reaction_by_r²SCAN+rVV10_at_250_C": {"equation": "Ru(C₅H₅)Et(CO)* + H₂ → Ru(C₅H₅)Et(CO)(H₂), which leaves the face, with the co-reactant's H–H bond parted", "sort": "displacement of the whole fragment from the face", "lengths_at_its_top_Å": {"Ru–N, parting": 3.57, "Ru–H, forming": 2.36}, "barrier_eV": {"r²SCAN+rVV10": 0.68, "rev-vdW-DF2": 0.65, "optB88-vdW": 0.69, "HSE06-D3(BJ)": 0.67, "ωB97M-V": 0.7, "spread": "0.05 eV (7%)"}, "top_eV": {"r²SCAN+rVV10": 0.59, "rev-vdW-DF2": 0.56, "optB88-vdW": 0.56, "HSE06-D3(BJ)": 0.57, "ωB97M-V": 0.6, "spread": "0.04 eV (7%)"}, "reaction_energy_with_the_by_product_in_the_gas_eV": {"r²SCAN+rVV10": 0.1, "rev-vdW-DF2": 0.02, "optB88-vdW": 0.31, "HSE06-D3(BJ)": 0.12, "ωB97M-V": 0.21, "spread": "0.29 eV (290%)"}, "desorption_barrier_of_the_by_product_eV": {"r²SCAN+rVV10": 0.56, "rev-vdW-DF2": 0.47, "optB88-vdW": 0.65, "HSE06-D3(BJ)": 0.59, "ωB97M-V": 0.59, "spread": "0.18 eV (32%)"}, "vibrations": "calculated", "log10_prefactor_per_second_at_250_C": 12.4}, "log10_rate_of_the_fastest_reaction_per_site_per_second": {"r²SCAN+rVV10": [-1.6, -0.1, 0.9], "rev-vdW-DF2": [-1.2, 0.2, 1.2], "optB88-vdW": [-1.2, 0.2, 1.2], "HSE06-D3(BJ)": [-1.3, 0.1, 1.1], "ωB97M-V": [-1.6, -0.2, 0.8], "spread": [0.4, 0.4, 0.4]}, "other_reactions": [{"equation": "Ru(C₅H₅)Et(CO)* + H₂ → RuH(C₅H₅)(CO)* + C₂H₆", "doubts": ["Its top is the highest structure on the lowest way through all that DFT's search calculated, and may be no true saddle.", "Some of these results are doubtful; see the notes after them."], "r²SCAN+rVV10": {"top_eV": 0.59, "reaction_energy_with_the_by_product_in_the_gas_eV": -0.95}, "notes_on_the_results": {"doubts": ["A stretch of that way, between two like minima, has no located saddle, and a higher one may lie there."]}}, {"equation": "Ru(C₅H₅)Et(CO)* + H₂ → RuHEt(CO)* + CpH", "doubts": ["Its top is the highest structure on the lowest way through all that DFT's search calculated, and may be no true saddle.", "Some of these results are doubtful; see the notes after them."], "r²SCAN+rVV10": {"top_eV": 0.59, "reaction_energy_with_the_by_product_in_the_gas_eV": 1.04}, "notes_on_the_results": {"doubts": ["A stretch of that way, between two like minima, has no located saddle, and a higher one may lie there.", "At its path's end the fragment's metal has lost its last bond to the face, which the equation doesn't show."]}}], "notes_on_the_results": {"doubts": ["D3's coefficients for Ru switch near these structures, by a step of about 0.13 eV for each such atom, so HSE06-D3(BJ)'s values are less sure."]}}}, "comparison": {"about": "These are calculated steps on ideal slabs, and no forecast of whether or where a film grows, even where the methods agree. A rule that we built on such steps called 22 of 50 published cases of selective deposition rightly (44%), where always saying “no selectivity” gets 25. What follows comes from the same states as the rates above. The precursor's uptake is how often an empty site gains it for at least a second. Where the bound molecule stays that long, every collision is assumed to count, less any that a calculated saddle before that state turns back. Otherwise it's the collisions times the chance of its likeliest reaction that leaves its central atom there. It has a range where a product can fall back or carry that atom off, or where the whole molecule, if it ignored its neighbours, would fill most sites but leaves within a second, as the further step that uses that state up takes a second or no time. Where r²SCAN+rVV10 has a by-product leave within that second, its calculated exit is the further step, and gives no range.", "log10_of_the_precursor's_uptake_on_Ru(0001)_over_that_on_AlN": {"r²SCAN+rVV10": [23.6, 19.8, 17.3], "rev-vdW-DF2": [24.6, 20.7, 18.0], "optB88-vdW": [20.7, 17.5, 15.3], "spread": [3.9, 3.2, 2.7]}, "at_250_C": "By r²SCAN+rVV10, on Ru(0001) the precursor binds by 3.2 eV and stays, and is assumed to be taken up at every collision, which is an upper limit, as any barrier on its way in is left out. On AlN the precursor is taken up by reacting (RuCpEt(CO)₂ → Ru(C₅H₅)Et(CO)* + CO), at under 10^-10 s⁻¹. On AlN that reaction may have an easier way than the one that is given, so the rate may be too low. Its calculated uptake is at least tenfold faster on Ru(0001) by all 3 methods."}}